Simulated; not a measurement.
{"material": "amorphous Si₈₄Al₁₆ oxynitride with 60% N", "family": "silicate glasses and oxynitrides", "design": {"base": "Si", "second": "Al", "second_percent": 16, "third": null, "third_percent": 0, "fourth": null, "fourth_percent": 0, "nitrogen": 60}, "nominal_atomic_percent": {"Al": 6.46, "N": 35.78, "O": 23.85, "Si": 33.91}, "method": "One cell of this glass, which learned potentials quenched from the melt and DFT then relaxed. One cell's values scatter about the glass's. Springs kept the hot anions from pairing. So fast a quench leaves more disorder than a real glass has, and the composition may really crystallise or unmix. VASP then calculated the cells in r²SCAN+rVV10 at one k-point, without spin. A cell counts as relaxed if no force is over 0.15 eV/Å. A learned potential proposes how the ions follow a strain or a field, and directions in which it slides are pinned. That can leave one cell's modulus a fifth too high. The moduli are Voigt's averages, an upper bound. Neighbours are counted within 1.32 times the cation's usual distance to its three nearest anions, and their means are over the cations. The mean bond length averages each kind of bond's median. The formation energy is from the elements' crystals and molecules, whose runs had their own cutoff and k-meshes, with no correction. The electrons' responses are plain r²SCAN's. The spectrum is of independent electrons on a finer mesh, with the empty bands raised by HSE06's shift. Tauc's line is fitted where α is 30,000 to 200,000 per cm, and no gap is given where it ends well below the cells' lowest transitions. The index is at 633 nm, from ε∞ in a finite field, with that spectrum's dispersion.", "check_against_measurements": {"summary": "Against measurements on dense films and bulk glasses of oxides and oxynitrides, this method's mean error, and its root-mean-square error in a change, were: density 1% low and 5% (45 cases); Young's modulus 18% low and 21% (29 cases); index 1% high and 3% (34 cases); dielectric constant κ 3% low and 37% (76 cases); Tauc gap 13% low and 23% (31 cases, and 1 with no value). Over amorphous materials of all sorts, they were 1% high and 2% for 50 bond lengths, and 1% high and 13% for 53 coordination numbers. No formation energy or thermal conductivity was compared.", "properties": {"density": {"bar": "met", "least_change_taken_as_resolved": "12%"}, "Young's modulus": {"bar": "missed, with an error in a change of 21% (23% among films), against a bar of 11% and 64% for predicting no change", "least_change_taken_as_resolved": "26%"}, "refractive index": {"bar": "missed, with an error in a change of 4.1% among films, against a bar of 3.5% and 19% for predicting no change", "least_change_taken_as_resolved": "7%"}, "dielectric constant κ": {"bar": "missed, with an error in a change of 37% (45% among films), against a bar of 15% and 90% for predicting no change", "least_change_taken_as_resolved": "45%"}, "Tauc gap": {"bar": "missed, with an error in a change of 23%, against a bar of 9% and 39% for predicting no change", "least_change_taken_as_resolved": "26%"}, "mean bond length": {"bar": "missed, with an error in a change of 2.7% among films, against a bar of 2% and 22% for predicting no change", "least_change_taken_as_resolved": "4%"}, "mean coordination number": {"bar": "missed, with an error in a change of 13% (15% among films), against a bar of 10% and 69% for predicting no change", "least_change_taken_as_resolved": "17%"}}}, "atoms_in_the_cell": {"Al": 7, "N": 37, "O": 25, "Si": 35}, "density_g_per_cm3": 2.831, "youngs_modulus_gpa": 167.971, "mean_coordination": 4.048, "mean_bond_length_angstrom": 1.733, "formation_energy_ev_per_atom": -1.753, "static_dielectric_constant": 7.908, "refractive_index": 1.842, "tauc_gap_ev": 4.746, "bulk_modulus_gpa": 111.558, "shear_modulus_gpa": 67.239, "electronic_dielectric_constant": 3.314, "hse06_gap_between_levels_at_gamma_ev": 4.041, "failures": [], "structure_from_the_learned_potential": {"cubic_cell_side_angstrom": 10.732, "positions_angstrom": {"Al": [[6.559, 9.78, 8.873], [1.958, 9.244, 4.001], [4.417, 7.916, 9.642], [9.706, 6.85, 7.942], [1.97, 6.625, 0.435], [1.972, 6.751, 4.641], [8.827, 4.663, 8.966]], "N": [[1.986, 5.412, 9.777], [2.869, 8.588, 10.538], [4.45, 4.047, 10.238], [1.684, 2.472, 4.01], [8.813, 9.466, 5.084], [2.094, 10.065, 2.281], [6.814, 0.287, 5.289], [8.433, 6.445, 9.19], [5.768, 4.061, 1.992], [6.343, 10.267, 10.617], [10.223, 9.23, 1.812], [2.228, 6.461, 6.513], [6.743, 2.226, 10.302], [1.87, 3.162, 8.767], [0.164, 1.348, 1.838], [8.372, 1.381, 3.543], [8.839, 3.622, 1.795], [0.358, 8.049, 8.349], [7.251, 3.751, 8.427], [5.285, 2.216, 4.247], [3.634, 7.65, 4.088], [10.127, 4.133, 10.215], [6.031, 6.937, 3.347], [0.162, 6.328, 1.181], [3.357, 3.297, 2.245], [9.276, 7.273, 3.526], [5.962, 1.237, 2.153], [3.684, 6.18, 1.428], [0.754, 8.237, 5.358], [6.104, 7.663, 10.417], [7.864, 6.203, 1.448], [0.786, 1.6, 6.719], [2.746, 0.435, 8.457], [4.721, 8.865, 1.83], [0.766, 10.328, 10.374], [7.548, 8.82, 1.835], [8.479, 0.666, 0.968]], "O": [[4.724, 0.096, 6.617], [3.192, 2.184, 6.421], [0.836, 3.857, 1.762], [3.434, 0.261, 0.29], [4.15, 6.758, 8.478], [1.763, 5.223, 3.857], [6.089, 8.505, 5.422], [10.118, 10.424, 8.019], [4.985, 6.257, 6.039], [6.891, 4.878, 10.641], [1.288, 7.707, 3.063], [7.394, 9.237, 7.468], [9.246, 2.001, 8.582], [8.993, 1.273, 6.178], [5.683, 2.57, 6.677], [10.701, 0.446, 4.417], [4.808, 9.37, 8.61], [2.749, 8.934, 7.081], [9.192, 7.099, 6.296], [10.381, 5.073, 7.953], [3.82, 4.151, 4.946], [2.355, 10.673, 4.985], [9.078, 9.206, 10.124], [3.86, 4.488, 7.656], [6.839, 0.847, 8.084]], "Si": [[6.655, 1.182, 3.805], [10.556, 7.544, 2.341], [6.103, 3.722, 9.754], [5.02, 2.627, 2.624], [7.312, 9.42, 5.872], [9.119, 0.417, 4.783], [10.023, 1.158, 7.397], [2.617, 3.914, 3.885], [1.449, 7.933, 6.965], [1.289, 1.139, 5.089], [4.254, 4.578, 1.202], [10.303, 4.653, 1.07], [9.751, 8.004, 5.086], [2.161, 1.896, 7.675], [6.795, 0.946, 0.672], [6.145, 8.914, 0.869], [8.796, 9.672, 0.99], [3.337, 9.628, 1.232], [6.05, 0.999, 6.617], [9.179, 1.84, 2.028], [10.478, 9.425, 9.239], [4.451, 7.298, 2.555], [0.652, 10.421, 1.426], [7.641, 2.153, 8.815], [3.718, 10.076, 7.585], [1.359, 2.461, 2.332], [3.76, 6.045, 7.105], [2.397, 10.348, 9.918], [7.389, 4.547, 1.551], [7.684, 7.319, 2.736], [4.466, 2.839, 5.638], [7.405, 6.558, 10.471], [5.202, 7.317, 4.845], [0.684, 4.444, 9.154], [3.144, 4.32, 9.131]]}}, "structure_relaxed_by_dft": {"cubic_cell_side_angstrom": 10.703, "positions_angstrom": {"Al": [[6.55, 9.741, 8.852], [1.962, 9.22, 3.997], [4.404, 7.896, 9.607], [9.668, 6.836, 7.919], [1.967, 6.619, 0.432], [1.96, 6.732, 4.627], [8.791, 4.652, 8.917]], "N": [[1.97, 5.402, 9.75], [2.868, 8.579, 10.505], [4.429, 4.034, 10.216], [1.678, 2.463, 3.994], [8.796, 9.438, 5.065], [2.094, 10.049, 2.286], [6.805, 0.281, 5.277], [8.394, 6.429, 9.15], [5.75, 4.055, 1.997], [6.315, 10.238, 10.586], [10.198, 9.208, 1.808], [2.228, 6.429, 6.491], [6.715, 2.229, 10.273], [1.85, 3.151, 8.747], [0.165, 1.346, 1.829], [8.342, 1.372, 3.528], [8.821, 3.618, 1.793], [0.359, 8.016, 8.337], [7.224, 3.739, 8.391], [5.252, 2.195, 4.241], [3.625, 7.634, 4.091], [10.073, 4.125, 10.175], [6.018, 6.916, 3.347], [0.153, 6.317, 1.167], [3.348, 3.293, 2.238], [9.261, 7.249, 3.52], [5.947, 1.24, 2.144], [3.67, 6.172, 1.432], [0.758, 8.216, 5.345], [6.076, 7.637, 10.395], [7.85, 6.187, 1.441], [0.78, 1.598, 6.698], [2.747, 0.435, 8.428], [4.711, 8.852, 1.842], [0.763, 10.303, 10.342], [7.527, 8.795, 1.834], [8.454, 0.668, 0.953]], "O": [[4.704, 0.099, 6.578], [3.174, 2.185, 6.4], [0.853, 3.848, 1.71], [3.426, 0.279, 0.295], [4.135, 6.721, 8.466], [1.747, 5.211, 3.839], [6.07, 8.479, 5.431], [10.097, 10.382, 7.979], [4.984, 6.222, 6.029], [6.86, 4.871, 10.606], [1.297, 7.694, 3.049], [7.402, 9.199, 7.462], [9.225, 1.983, 8.577], [8.957, 1.279, 6.16], [5.673, 2.565, 6.666], [10.677, 0.433, 4.407], [4.805, 9.339, 8.573], [2.743, 8.893, 7.071], [9.161, 7.082, 6.277], [10.345, 5.061, 7.914], [3.815, 4.155, 4.932], [2.365, 10.641, 4.988], [9.044, 9.179, 10.093], [3.861, 4.454, 7.643], [6.823, 0.834, 8.066]], "Si": [[6.63, 1.168, 3.795], [10.533, 7.53, 2.329], [6.074, 3.717, 9.715], [5.001, 2.619, 2.619], [7.306, 9.385, 5.865], [9.09, 0.418, 4.765], [9.992, 1.152, 7.375], [2.611, 3.907, 3.876], [1.445, 7.893, 6.953], [1.291, 1.137, 5.077], [4.24, 4.57, 1.202], [10.266, 4.641, 1.057], [9.732, 7.98, 5.069], [2.148, 1.891, 7.654], [6.772, 0.946, 0.662], [6.127, 8.891, 0.872], [8.77, 9.65, 0.989], [3.336, 9.614, 1.241], [6.035, 0.993, 6.601], [9.153, 1.835, 2.018], [10.449, 9.396, 9.213], [4.438, 7.283, 2.558], [0.654, 10.4, 1.425], [7.622, 2.147, 8.791], [3.709, 10.045, 7.55], [1.353, 2.459, 2.317], [3.753, 6.009, 7.089], [2.392, 10.326, 9.888], [7.369, 4.535, 1.55], [7.672, 7.298, 2.733], [4.455, 2.837, 5.63], [7.383, 6.543, 10.441], [5.189, 7.292, 4.844], [0.668, 4.436, 9.125], [3.123, 4.303, 9.115]]}}, "run_times": ["melt and quench on the learned potential PET-MAD-S 1.6 (with VASP's single points, to correct its pressure), 6 runs (97 to 104 atoms): 4,328 to 9,975 s each on 4 vCPUs (AMD EPYC, Intel Xeon).", "r²SCAN+rVV10 relaxation in VASP, 6 runs (97 to 104 atoms): 237 to 324 s each on 16 vCPUs (AMD EPYC, Intel Xeon).", "r²SCAN response to a field in VASP, 4 runs (99 to 104 atoms): 516 to 1,308 s each on 16 vCPUs (AMD EPYC, Intel Xeon).", "r²SCAN+rVV10 force constants in VASP, 4 runs (99 to 104 atoms): 368 to 722 s each on 16 vCPUs (AMD EPYC).", "r²SCAN+rVV10 elastic constants in VASP, 6 runs (97 to 104 atoms): 475 to 912 s each on 16 vCPUs (AMD EPYC, Intel Xeon).", "HSE06 levels in VASP, 4 runs (99 to 104 atoms): 88 to 159 s each on 16 vCPUs (AMD EPYC, Intel Xeon).", "r²SCAN optical spectrum in VASP, 4 runs (99 to 104 atoms): 246 to 602 s each on 16 vCPUs (AMD EPYC, Intel Xeon)."]}